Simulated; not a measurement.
{"formula": "La3Y2Sc", "space_group": "Cmmm", "property": "electric field gradients and quadrupole couplings", "method": {"name": "r²SCAN", "program": "dft", "known_error": "In our tests on 74 crystals, 83 quadrupole couplings of various elements lay typically 10% from the measured ones, and within 25% four times in five, though small ones can be far off."}, "notes": ["The gradients are for atoms at rest. Vzz is the tensor's principal value of largest size. A coupling is the size of eQVzz/h, for the isotope's tabulated quadrupole moment Q (Stone, IAEA, INDC(NDS)-0833, 2021). A site's number counts its element's sites in the structure's order."], "caution": "Some of these results are doubtful; see the notes after them.", "structure": {"cell": {"a": 5.834, "b": 17.715, "c": 3.977}, "sites": [["La", "2a", 0, 0, 0], ["La", "4i", 0, 0.3477, 0], ["Y", "4j", 0, 0.1738, 0.5], ["Sc", "2c", 0.5, 0, 0.5]], "relaxed_in": "r²SCAN", "starting_structure": "a calculated one from the Alexandria database"}, "values": {"sites": {"La1": {"Vzz_1e21_V_per_m2": -1.28, "asymmetry": 0.83, "isotope": "139La", "quadrupole_coupling_size_MHz": 6.39, "highest_NQR_line_MHz": 1.27}, "La2": {"Vzz_1e21_V_per_m2": -2.0, "asymmetry": 0.32, "isotope": "139La", "quadrupole_coupling_size_MHz": 9.97, "highest_NQR_line_MHz": 2.12}, "Y": {"Vzz_1e21_V_per_m2": 1.77, "asymmetry": 0.2}, "Sc": {"Vzz_1e21_V_per_m2": 0.92, "asymmetry": 0.21, "Vzz_axis": "along b", "isotope": "45Sc", "quadrupole_coupling_size_MHz": 4.89, "highest_NQR_line_MHz": 1.04}}}, "ground_state": {"method": "r²SCAN", "program": "dft", "energy_above_hull_meV_per_atom": 78, "magnetic_order": "none"}, "notes_on_the_results": {"notes": ["At La1, La2 and Y, a coarser mesh of k-points may change the gradient by up to a quarter, or by 0.04 × 10²¹ V/m² where it is small.", "Where the asymmetry is near 1, Vzz's sign and axis say little."]}, "run_times": {"this_property": ["r²SCAN single point with electric field gradients, 2 runs (6 atoms): 11 s (936 k-points) and 12 s (1,950 k-points) on 16 vCPUs (AMD EPYC)."]}}